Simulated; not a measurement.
{"formula": "LiOsO3", "space_group": "R3c", "property": "magnetic ordering temperature, exchange couplings and magnons", "method": {"name": "r²SCAN linear response, with a classical Monte Carlo", "program": "The DFT code and UppASD 6.0.2", "known_error": "On insulators it came within a fifth of the measured ordering temperature for 10 of 16 in our first test, but within a quarter for only 3 of 11 in a second, where it gave 0.5 to 5 times the measured one."}, "notes": ["The spins are turned slightly, with all the electrons free to relax, and the energy is mapped on E = −Σ J e·e over pairs of unit vectors, so a positive J favours parallel spins.", "The magnons are from linear spin-wave theory without anisotropy.", "The response is on a k-mesh of 320 points, with 112 empty bands and a smearing of 0.05 eV.", "Moments on 4d and 5d elements, here Os, often shrink when they're turned far, which this model leaves out. Of the insulators on which we first tested this response against measurement, only one had such spins.", "The Curie–Weiss temperature is much rougher than an ordering temperature, and can have the wrong sign where couplings compete.", "A coupling's neighbours are the number of such pairs that an atom of its first site has, on average.", "With the same couplings, quantum spins S would have mean-field and Curie–Weiss temperatures (S + 1)/S times as large as these classical ones.", "The values leave out spin–orbit coupling.", "The remaining notes are on the crystal's structure and ground state.", "With spin–orbit coupling a gap in r²SCAN is usually too narrow, so it needn't be nearer the real one than the gap without.", "The magnetic orders were compared without spin–orbit coupling, which is strong on Os, and can change which is lowest.", "r²SCAN can choose the wrong magnetic order, or give one to a crystal that really has none."], "caution": "The crystal's structure or ground state is in some doubt; see the notes after the results.", "structure": {"cell": {"a": 5.043, "c": 13.32}, "sites": [["Li", "6a", 0, 0, 0], ["Os", "6a", 0, 0, 0.2147], ["O", "18b", 0.0393, 0.3379, 0.2949]], "relaxed_in": "r²SCAN", "starting_structure": "a calculated one from the Materials Project"}, "values": {"neel_temperature_K": 669, "mean_field_temperature_K": 883, "curie_weiss_temperature_K": -817, "model_keeps_the_order": true, "magnon_bandwidth_meV": 263, "fastest_magnon_speed_km_per_s": 83, "mean_spins_with_what_they_induce_μB": {"Os": 2.06}, "chief_couplings": [{"pair": "Os–Os", "distance_Å": 3.66, "neighbours": 6, "spins": "opposed", "J_meV": -37.0}, {"pair": "Os–Os", "distance_Å": 5.04, "neighbours": 6, "spins": "parallel", "J_meV": -1.9}, {"pair": "Os–Os", "distance_Å": 5.31, "neighbours": 6, "spins": "parallel", "J_meV": -3.1}, {"pair": "Os–Os", "distance_Å": 7.32, "neighbours": 6, "spins": "parallel", "J_meV": 6.5}]}, "measured": ["Measurements find no magnetic order, down to 10 K, by neutron diffraction, on a powder (Shi et al., arXiv:1509.01849, 2015)."], "ground_state": {"method": "r²SCAN", "program": "dft", "energy_above_hull_meV_per_atom": 0, "magnetic_order": "antiferromagnetic"}, "notes_on_the_results": {"notes": ["In this calculation it is an insulator.", "All of one atom's couplings add up to: Os +228 meV. In such a sum each counts as positive where it favours this order. The model fades them out between 7 and 14 Å, and each sum is of the faded ones, though the chief couplings are given whole. In the model, parallel spins lie 220 meV per spin above this order, with the structure held.", "In the model this order is stable against every small turn, so no spiral, canting or other order lies lower.", "The remaining notes are on the crystal's structure and ground state.", "Without a U, the gap in r²SCAN of a compound with moments on an open d shell can be several times too narrow."]}, "run_times": {"this_property": ["r²SCAN single point (10 atoms, 162 k-points, spin-polarised, light settings): 13 s on 4 vCPUs (AMD EPYC).", "r²SCAN single point with exchange couplings (10 atoms, 320 k-points, spin-polarised): 2.1 min on 16 vCPUs (AMD EPYC).", "UppASD, classical Heisenberg Monte Carlo temperature scan with the model's ground state and spin waves (2 spins and 238 couplings per cell, supercells of some thousands of spins): 19 s on 16 vCPUs (Intel Xeon).", "Together these used 40 vCPU-minutes."]}}